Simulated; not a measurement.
{"formula": "CsLiCoBr4", "space_group": "P2_1/m", "property": "refractive index and optical absorption", "method": {"name": "r²SCAN+U+rVV10 by independent particles, moved to HSE06's gap, without excitons, local fields, phonons or spin–orbit coupling", "program": "dft", "known_error": "We have no test on magnets, and in our tests on 54 other crystals with direct gaps over 1.2 eV, it missed the refractive index measured below the gap by 3% on average."}, "notes": ["In a magnet one shift for all transitions is crude, and those within an ion's own shell, which colour many such crystals, are missing.", "The onsets share the error of HSE06's gap. In our tests on 44 magnetic insulators of 3d metals, HSE06 missed the measured gap, mostly an edge of absorption, by 0.7 eV on average, and was usually too wide.", "The remaining notes are on the crystal's structure and ground state.", "In our tests on five chlorides and bromides, the gap in r²SCAN with a U was up to 1.5 eV too narrow.", "r²SCAN+U+rVV10 can choose the wrong magnetic order, or give one to a crystal that really has none."], "values": {"refractive_index_at_long_wavelengths": 1.76, "electronic_permittivity": 3.11, "refractive_index_at_589_nm": 1.8, "refractive_index_at_589_nm_by_polarisation": {"along b": 1.79, "at 16° from a": 1.8, "at 33° from c": 1.81}, "birefringence_at_long_wavelengths": 0.021, "birefringence_at_589_nm": 0.023, "abbe_number": 31, "onset_of_direct_absorption_at_1_per_μm_eV": 4.06, "onset_above_band_gap_eV": 0.36, "onset_of_direct_absorption_at_10_per_μm_eV": 4.79, "direct_absorption_at_589_nm_per_μm": 0, "efficiency_of_an_ideal_solar_cell_0.5_μm_thick_by_direct_absorption_percent": 0.1}, "structure": {"cell": {"a": 6.184, "b": 7.445, "c": 9.725, "beta": 106.35}, "sites": [["Cs", "2e", 0.2255, 0.25, 0.396], ["Li", "2e", 0.6224, 0.25, 1.0004], ["Co", "2e", 0.1279, 0.25, 0.8005], ["Br", "2e", 0.0331, 0.25, 1.0216], ["Br", "2e", 0.8105, 0.25, 0.5921], ["Br", "4f", 0.3811, 0.0015, 0.7963]], "relaxed_in": "r²SCAN+U+rVV10 (U = 2.3 eV on Co)", "starting_structure": "a calculated one from the Alexandria database"}, "ground_state": {"method": "r²SCAN+U+rVV10", "program": "dft", "energy_above_hull_meV_per_atom": 43, "magnetic_order": "antiferromagnetic"}, "notes_on_the_results": {"notes": ["Every transition is moved up by 0.97 eV, which makes the least direct gap 3.71 eV, as in HSE06. That is also its band gap, to within 0.02 eV.", "The transition across r²SCAN+U+rVV10's least direct gap is forbidden or nearly so: its Kane energy 2|p|²/m is under 0.01 eV. The first transition at that point whose mean Kane energy is 1 eV or more lies 2.59 eV higher.", "Direct absorption that is under 1 per μm, but can still matter in a thick piece, begins at the least direct gap of 3.71 eV.", "Some polarisation reaches 1 per μm at 3.84 eV, and at 4.19 eV all of them do, a spread of 0.35 eV. The first polarisation lies at 4° from b and the last at 20° from a, 79° apart. In between, the strongest absorption falls back to 0.58 per μm, at 4.02 eV.", "Up to 11 eV, the mean ε₂, smoothed by 0.1 eV, has peaks of 1.0 at 5.0 eV and 4.6 at 9.1 eV."]}, "run_times": {"this_property": ["HSE06 single point with band energies (28 atoms, 8 k-points, bands at 5 k-points, spin-polarised): 78 s on 32 vCPUs (Intel Xeon).", "r²SCAN+U+rVV10 single point with independent-particle optics (28 atoms, 48 k-points, 12-point k-mesh for the optics, 283 bands, k·p interpolation between the k-points, spin-polarised): 1.9 min on 16 vCPUs (Intel Xeon).", "r²SCAN+U+rVV10 single point with independent-particle optics (28 atoms, 48 k-points, 1 k-point for the optics, 82 empty bands, spin-polarised): 3.4 min on 16 vCPUs (Intel Xeon).", "Together these used 2.1 vCPU-hours."]}}